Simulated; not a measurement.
{"step": "CHCHCHCC* → CCHCHCC* + H*", "face": "Ru(10-11)", "about": "Part of a network of reactions for the thermal atomic layer deposition of Ru on itself. The slab was cut from the crystal at rev-vdW-DF2's lattice (a = 2.711, c = 4.276 Å), and is 6.5 Å thick, with its lowest 50% of atoms held. In rev-vdW-DF2 its surface energy is 10% above that of the lowest face that was tried, (0001). In rev-vdW-DF2's tests of this slab with Cl, CO and an adatom, a finer k-mesh than the energies' moved an energy of adsorption by up to 0.02 eV (1.0%), a wider cell (where the site was the same) by 0.008 eV (0.4%), and more held layers by 0.09 eV (4.8%), where the percentages are of those energies' mean size.", "method": "Plane-wave PAW DFT in our DFT code. rev-vdW-DF2 made the structures and vibrations, from starts that learned potentials proposed, and r²SCAN+rVV10, optB88-vdW and RPBE are single points on those structures. optB88-vdW is close kin to rev-vdW-DF2, so their agreement shows little, and RPBE has no dispersion, so it binds large fragments too weakly. A star marks what is adsorbed. Each fragment is alone in its cell on a clean face, where a film that grows is crowded and rough. Energies are electronic, with no zero-point energy unless they say so. The slab is Ru56, with its lowest 28 atoms held, in a cell of 0.93 nm² by 22.5 Å, with a dipole correction. Its k-mesh is 2×2 shifted for structures and 3×3 for energies, which are extrapolated from a Gaussian smearing of 0.2 eV. Each energy had a search for lower electronic states. rev-vdW-DF2's also tested for a magnet, and the other methods have spin only where it found one. Wavenumbers are with the slab held still, so by the reduced mass the stretch of a bond to one of its atoms is too low, by up to about half where that atom is much the lighter. Reactants and products are each at their lowest found, and apart, from runs that aren't among those timed here. Atoms count as bonded within 1.22 times the sum of their covalent radii plus 0.1 Å, and hollows of different stacking aren't told apart.", "search": "The learned potential PET-MAD began 18 scans and 40 guesses with the bonds half made, and refined the lowest, which it also tried at 24 other places. Another learned potential climbed from 32 copies of the lowest tops. DFT tried 3 of the lowest paths, and a lower one may exist. Moves between sites and conformers are taken to be faster than the step. One calculator jumped between all these structures, which is the likely cause of any warning on its trajectory's energy.", "known_errors": ["Against 15 barriers of small molecules on Ru, Rh, Ir and NiAl, derived from measurements (three are those of functionals that match molecular beams, one of them RPBE), the mean absolute error was 0.41 eV (46% of the mean size) in rev-vdW-DF2, 0.50 (55%) in r²SCAN+rVV10, 0.35 (39%) in optB88-vdW and 0.16 (18%) in RPBE. On average rev-vdW-DF2 put the 7 from the gas 0.56 eV (77%) too low, the 5 splittings on the surface 0.29 eV (31%) too low and the 3 recombinations 0.28 eV (22%) too high. In rev-vdW-DF2, 29 differences between them of over 0.2 eV (0.87 on average) were 58% off, and 86% had the right sign. So rev-vdW-DF2 missed our pass mark (0.2 eV and 25%, with differences under 50% off and 85% right in sign). RPBE met it. Trends between faces are barely tested. No measured case had a halogen, a precursor or a large ligand, or was on Mo or a silicide.", "A random 162 steps were searched again on PET-MAD alone, about three times as hard and from another seed. In rev-vdW-DF2 its top was over 0.1 eV lower (about 14% of a typical barrier) in 24, and that much higher in 11. Only 10 of the lower ones were converged saddles that lead to the products, and those were at most 0.5 eV lower.", "As a test of the program alone, VASP made r²SCAN+rVV10 single points on the same structures for 1099 steps of smaller fragments without spin. Its barriers differed from our DFT code's by a mean 0.004 eV (0.6% of their mean size), and by at most 0.03."], "outcome": "The top is a saddle that was converged on DFT's forces, with a negative curvature along its mode. DFT relaxations from its two sides gave the structures before and after it. Those could stop at 0.05 eV/Å, so either may be a shelf and no true minimum.", "top_above_the_reactants_eV": {"rev-vdW-DF2": 0.4, "r²SCAN+rVV10": 0.38, "optB88-vdW": 0.54, "RPBE": 0.5, "range": "0.16 eV, 35% of their mean size (0.16 eV without RPBE)"}, "reaction_energy_eV": {"rev-vdW-DF2": -0.28, "r²SCAN+rVV10": -0.3, "optB88-vdW": -0.23, "RPBE": -0.36, "range": "0.13 eV, 44% of their mean size (0.07 eV without RPBE)", "signs": "agree"}, "rates": {"about": "By transition-state theory, at kT/h over the highest in free energy of the top and the two sides, with no tunnelling, diffusion or count of equivalent paths. Where two fragments meet, a constant is per site, and is to be multiplied by both coverages. The adsorbate's atoms vibrate harmonically on a rigid slab, with imaginary modes and those under 50 cm⁻¹ raised to that, which understates the entropy of what is loosely bound.", "°C": [200, 300, 400], "forward": {"rev-vdW-DF2_zero_point_change_to_the_top_eV": -0.16, "rev-vdW-DF2_prefactor_over_the_top_at_300_°C_per_s": "1.1e+13", "log10_rate_constant_per_s": {"rev-vdW-DF2": [10.4, 11.0, 11.3], "r²SCAN+rVV10": [10.6, 11.1, 11.5], "optB88-vdW": [8.9, 9.7, 10.3], "RPBE": [9.4, 10.1, 10.6], "range": [1.7, 1.4, 1.2], "range_without_RPBE": [1.7, 1.4, 1.2]}}, "backward": {"rev-vdW-DF2_zero_point_change_to_the_top_eV": -0.02, "rev-vdW-DF2_prefactor_over_the_top_at_300_°C_per_s": "5.0e+12", "log10_rate_constant_per_s": {"rev-vdW-DF2": [5.6, 6.9, 7.8], "r²SCAN+rVV10": [5.6, 6.9, 7.8], "optB88-vdW": [4.7, 6.1, 7.1], "RPBE": [3.8, 5.4, 6.5], "range": [1.8, 1.5, 1.3], "range_without_RPBE": [0.9, 0.8, 0.7]}}}, "in_rev-vdW-DF2": {"apart": {"CHCHCHCC*": "C to 4 Ru; C to 2 Ru (×2); C to 1 Ru (×2)", "CCHCHCC*": "C to 4 Ru; C to 2 Ru; C to 3 Ru", "H*": "H to 3 Ru"}, "along_the_path": {"before": {"eV_against_the_top_on_the_structures_mesh": -0.25, "parting_C7–H8_Å": 1.15, "bonded": "C to 4 Ru; C to 2 Ru; C to 1 Ru (×2); C to 3 Ru; H to 1 Ru"}, "top": {"eV_against_the_top_on_the_structures_mesh": 0.0, "parting_C7–H8_Å": 1.54, "bonded": "C to 4 Ru; C to 2 Ru; C to 1 Ru (×2); C to 3 Ru; H to 1 Ru"}, "after": {"eV_against_the_top_on_the_structures_mesh": -0.51, "parting_C7–H8_Å": 2.61, "bonded": "C to 4 Ru; C to 2 Ru; C to 1 Ru (×2); C to 3 Ru; H to 2 Ru"}}, "at_the_top": {"bonds_to_the_slab_Å": {"C1–Ru(s)": [2.05, 2.09, 2.3, 2.34], "C2–Ru(s)": [2.08, 2.16], "C3–Ru(s)": [2.35], "C5–Ru(s)": [2.27], "C7–Ru(s)": [2.01, 2.03, 2.12], "H8–Ru(s)": [1.71]}, "own_bonds_Å": {"C1–C2": 1.36, "C2–C3": 1.42, "C3–H4": 1.09, "C3–C5": 1.47, "C5–H6": 1.09, "C5–C7": 1.43}, "bader_charge_e": -1.17, "bader_charges_e": {"C1": -0.41, "C2": -0.32, "C3": -0.03, "H4": 0.07, "C5": -0.07, "H6": 0.06, "C7": -0.43, "H8": -0.04}, "work_function_eV": {"clean": 5.2, "with_it": 4.66}, "d_band_centre_of_the_bonded_atoms_when_clean_eV": -1.38, "largest_move_of_a_slab_atom_Å": 0.15, "wavenumbers_cm-1": "892i 217 219 317 337 363 374 393 453 482 536 572 717 754 817 925 1014 1152 1258 1326 1530 1716 3052 3072", "structure_Å": "C1 0.00 0.00 0.94; C2 -1.18 -0.10 1.60; C3 -2.32 0.51 2.17; H4 -2.26 1.28 2.94; C5 -3.55 -0.28 1.96; H6 -4.44 -0.11 2.57; C7 -3.33 -1.45 1.18; H8 -4.47 -2.46 1.38; Ru(s) 1.06 -1.38 -0.23; Ru(s) 1.05 1.31 -0.24; Ru(s) -1.60 -1.49 0.11; Ru(s) -1.63 1.39 0.10; Ru(s) -3.88 -0.01 -0.27; Ru(s) -3.88 -2.80 -0.19"}}, "run_times": ["a search for a fragment's poses with the learned potential PET-MAD (64 atoms): 309 s on 16 vCPUs (AMD EPYC).", "a search for a step's saddles with the learned potential PET-MAD (64 atoms): 504 s on 16 vCPUs (AMD EPYC).", "rev-vdW-DF2 search for a saddle and its ends in our DFT code, with the learned potential PET-MAD choosing the steps, 2 runs (64 atoms): 305 to 534 s each on 16 vCPUs (AMD EPYC, Intel Xeon).", "rev-vdW-DF2 relaxation of a slab in our DFT code (56 atoms): 27 s on 16 vCPUs (AMD EPYC).", "rev-vdW-DF2 single point on a slab in our DFT code, with a search for lower electronic states, 3 runs (56 to 64 atoms): 19 to 384 s each on 16 vCPUs (AMD EPYC, Intel Xeon).", "r²SCAN+rVV10 single point on a slab in our DFT code, with a search for lower electronic states, 2 runs (56 to 64 atoms): 134 to 209 s each on 16 vCPUs (AMD EPYC).", "optB88-vdW single point on a slab in our DFT code, with a search for lower electronic states, 2 runs (56 to 64 atoms): 45 to 64 s each on 16 vCPUs (AMD EPYC).", "RPBE single point on a slab in our DFT code, with a search for lower electronic states, 2 runs (56 to 64 atoms): 29 to 65 s each on 16 vCPUs (AMD EPYC, Intel Xeon).", "searches for saddles and their ends with a learned potential, and not DFT (64 atoms): 15 s on one shared H100.", "rev-vdW-DF2 force constants of an adsorbate by finite differences in our DFT code, 2 runs (64 atoms): 283 to 515 s each on 16 vCPUs (AMD EPYC, Intel Xeon)."]}